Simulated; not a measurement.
{"formula": "Fe2O2(TeO3)", "space_group": "P2_1/c", "property": "vacancy", "of": {"defect": "Fe vacancy", "site": ["Fe", "4e", 0.1838, 0.04, 0.0928], "charge": 0}, "method": {"name": "r²SCAN+U (U = 2.5 eV on Fe) supercell, relaxed in a fixed cell", "program": "dft", "known_error": ""}, "notes": ["It is in an antiferromagnetic supercell of 128 atoms that repeats every 11.8 Å.", "With a U, the energy of elemental Fe has a shift that is fitted to measured formation enthalpies.", "In the compound the chemical potential of Fe is at most its element's, and wherever it is lower, the vacancy costs less by as much.", "Only the neutral defect was calculated, though in a crystal with a gap a charged one may cost less.", "An element's sites are numbered in the order in which the structure lists them.", "The values leave out spin–orbit coupling.", "The remaining notes are on the crystal's structure and ground state.", "In our tests on oxides, the gap in r²SCAN with a U missed measured ones by 0.5 eV on average, and was about as often too wide as too narrow.", "r²SCAN+U can choose the wrong magnetic order, or give one to a crystal that really has none."], "values": {"formation_energy_with_its_atom_put_in_its_element_eV": 6.36, "element_as": "Fe's fitted energy", "change_of_net_moment_muB": 4.0}, "structure": {"cell": {"a": 7.699, "b": 4.955, "c": 10.878, "beta": 103.07}, "sites": [["Fe", "4e", 0.0322, 0.0634, 0.3675], ["Fe", "4e", 0.1838, 0.04, 0.0928], ["Te", "4e", 0.3582, 0.5513, 0.3359], ["O", "4e", 0.0519, 0.7505, 0.4847], ["O", "4e", 0.0945, 0.625, 0.7308], ["O", "4e", 0.2321, 0.1056, 0.6851], ["O", "4e", 0.2594, 0.2078, 0.9362], ["O", "4e", 0.4233, 0.6293, 0.6576]], "relaxed_in": "r²SCAN+U (U = 2.5 eV on Fe)", "starting_structure": "a calculated one from the Materials Project"}, "ground_state": {"method": "r²SCAN+U", "program": "dft", "energy_above_hull_meV_per_atom": 1, "magnetic_order": "antiferromagnetic"}, "notes_on_the_results": {"notes": ["Of the sites that DFT relaxed, the cheapest is Fe2.", "Relaxing moves the nearest atoms: 6 O by 0.01 to 0.37 Å outwards. The distances that shorten by 0.4 Å or more, to under 3.6 Å, are 2 O–Te from 2.64 to 1.94 Å, 1 O–O from 3.24 to 2.71 Å and 1 O–O from 3.70 to 2.82 Å.", "The crystal's gap in r²SCAN+U is 2.45 eV, and the vacancy leaves 1.0 empty states in it, about 0.9 eV above the valence band, and 2.0 empty states in it, about 1.5 eV above the valence band. Further empty levels lie down to about 0.3 eV under the conduction band.", "If Fe's charge in the crystal is +3, as was assumed, its vacancy leaves three holes. A U can hold them on single atoms, so relaxations were started with them on chosen atoms, and with none chosen. In the lowest, no single atom with a U takes up much of them. Of the three starts, one ended in that state. The start on 1 Fe at 3.0 Å and 2 Fe at 3.2 Å ended with them on no single atom with a U, 0.23 eV higher. The start on 1 Fe at 3.0 Å, 1 Fe at 3.2 Å and 1 Fe at 3.9 Å ended with them on no single atom with a U, 0.45 eV higher. No start put a lone hole on a single anion. Other placements may be lower.", "A learned potential (PET-OMat) gave DFT its first guesses, and found no other low minimum by pushing the atoms around this vacancy. Four further starting structures for DFT, on one of the sites, had a new bond between two of the vacancy's anions, or one anion moved into the empty site. Those gave no clearly lower form. Also relaxed: Fe2 from a starting structure with an anion in the empty site, 0.37 eV higher (its largest move is O's 0.46 Å and its shortest new contact is O–Te at 2.06 Å); Fe1, 0.62 eV higher (its largest move is O's 0.52 Å and its shortest new contact is O–Te at 2.09 Å); Fe2 from a starting structure with bonded anions, 1.27 eV higher (its largest move is O's 0.84 Å and its shortest new contact is O–O at 1.48 Å); Fe2 from a starting structure with an anion in the empty site, 1.52 eV higher; Fe2 from a starting structure with bonded anions, 1.78 eV higher."]}, "run_times": {"this_property": ["The learned potential PET-OMat, relaxations of a supercell with a vacancy (127 atoms, 2 defect positions): 3.7 min on 16 vCPUs (AMD EPYC).", "r²SCAN+U relaxation in a fixed cell, 19 runs (4 k-points, spin-polarised): from 2.4 min (128 atoms, 6 steps) to 12 min (127 atoms, 23 steps) on 16 vCPUs (AMD EPYC), summing to 1.8 h.", "r²SCAN+U single point (32 atoms, 16 k-points, spin-polarised): 39 s on 4 vCPUs (AMD EPYC).", "r²SCAN+U single point, 2 runs (spin-polarised): 22 s (32 atoms, 48 k-points) and 3.5 min (127 atoms, 12 k-points) on 16 vCPUs (AMD EPYC).", "Together these used 32 vCPU-hours.", "Its runs, timed or not, include those on the perfect crystal, but not any shared ones behind its element's energy."]}}